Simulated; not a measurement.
{"formula": "AgPdIO6", "space_group": "P-31c", "property": "band gap", "method": {"name": "HSE06, without phonons or spin–orbit coupling, but for the values that name the coupling", "program": "dft", "known_error": "We have no test on such crystals, and in our tests on nine compounds of Pd, Pt or Ir without moments, none an oxide, fluoride or chloride, HSE06 missed the measured gap by 0.3 eV on average, either way."}, "notes": ["HSE06's band edges were sought on its k-mesh, at points where the ground state's bands lie at or near their edges, and where its own levels pointed to a narrower gap. So a place that symmetry doesn't fix is usually taken from those bands, and is only rough.", "The change that spin–orbit coupling makes to the gap is from HSE06 made self-consistent with it.", "Coordinates of k are in the reciprocal axes of the conventional cell."], "values": {"band_gap_eV": 1.95, "gap_type": "indirect", "valence_top_at": "Γ", "conduction_bottom_at": "near k = (0.23, 0.23, 0.42)", "least_direct_gap_eV": 2.12, "least_direct_gap_at": "near k = (0.23, 0.23, 0.42)", "band_gap_with_spin_orbit_eV": 1.92, "least_direct_gap_with_spin_orbit_eV": 2.08}, "structure": {"cell": {"a": 5.167, "c": 10.122}, "sites": [["Ag", "2b", 0, 0, 0], ["Pd", "2c", "1/3", "2/3", 0.25], ["I", "2d", "2/3", "1/3", 0.25], ["O", "12i", 0.0144, 0.3729, 0.6445]], "relaxed_in": "r²SCAN", "starting_structure": "a calculated one from the Alexandria database"}, "ground_state": {"method": "r²SCAN", "program": "dft", "energy_above_hull_meV_per_atom": 0, "band_gap_eV": 1.05, "band_gap_with_spin_orbit_eV": 1.03, "magnetic_order": "none"}, "run_times": {"this_property": ["HSE06 single point with band energies, 2 runs (18 atoms): 46 s (32 k-points, bands at 2 k-points) and 72 s (75 k-points, bands at 6 k-points) on 16 vCPUs (Intel Xeon).", "HSE06+SOC single point with band energies (18 atoms, 32 k-points, bands at 2 k-points): 3.1 min on 32 vCPUs (Intel Xeon).", "Together these used 2.2 vCPU-hours."]}}